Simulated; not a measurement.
{"formula": "Ba2YBiO6", "space_group": "Fm-3m", "property": "effective masses", "method": {"name": "r²SCAN without spin–orbit coupling or phonons, as the bare bands' conductivity masses, averaged over each edge's carriers at 300 K", "program": "The DFT code and BoltzTraP2 26.3.1", "known_error": "In our tests against HSE06 with spin–orbit coupling, r²SCAN's mean masses were 8% off for the electrons of 12 semiconductors and 13% off for the holes of nine, which were mostly too light."}, "notes": ["The distance to the next band is the least at one k-point, among the states within 0.1 eV of the edge.", "Spin–orbit coupling on its heavy atoms can change the masses markedly.", "The remaining notes are on the crystal's structure and ground state.", "A real form can lie above another if it is made at high pressure or temperature. DFT can also misrank two forms, as r²SCAN puts rutile above anatase, and hcp Co above bcc.", "The gap in r²SCAN is typically 20 to 30% too narrow, by our tests."], "caution": "Some of these results are doubtful; see the notes after them.", "structure": {"cell": {"a": 8.604}, "sites": [["Ba", "8c", 0.25, 0.25, 0.25], ["Y", "4a", 0, 0, 0], ["Bi", "4b", 0.5, 0.5, 0.5], ["O", "24e", 0.2572, 0, 0]], "relaxed_in": "r²SCAN", "starting_structure": "a measured one from the Crystallography Open Database"}, "values": {"electron_mass_mₑ": 0.52, "electron_density_of_states_mass_mₑ": 1.1, "effective_density_of_conduction_states_at_300_K_per_cm3": 2.8e+19, "conduction_bottom_at": "X", "distance_to_the_next_conduction_band_eV": 2.33, "hole_mass_mₑ": 2.2, "hole_density_of_states_mass_mₑ": 7.2, "effective_density_of_valence_states_at_300_K_per_cm3": 4.9e+20, "valence_top_at": "Γ", "distance_to_the_next_valence_band_eV": 0.0}, "ground_state": {"method": "r²SCAN", "program": "dft", "energy_above_hull_meV_per_atom": 7, "magnetic_order": "none"}, "notes_on_the_results": {"notes": ["Three bands meet at the valence top.", "HSE06 puts the conduction bottom at Γ, so the electrons' masses may differ from these.", "The remaining notes are on the crystal's structure and ground state.", "The crystal lies 7 meV per atom above another structure of this formula, one built by analogy with a form of Ba₂TbBiO₆, in space group C2/m."]}, "run_times": {"this_property": ["r²SCAN single point with band energies, 2 runs (10 atoms, 4×4×4 k-mesh): 3 s (bands at 20 k-points) and 12 s (bands at 107 k-points) on 4 vCPUs.", "r²SCAN single point with band energies, 3 runs (10 atoms, 4×4×4 k-mesh): from 7 s (bands at 217 k-points) to 7 s (bands at 320 k-points) on 16 vCPUs (AMD EPYC), summing to 21 s.", "BoltzTraP2, band interpolation and Boltzmann transport (10 atoms, 6 bands, 320 irreducible k-points): 8 s on 4 vCPUs (AMD EPYC).", "Together these used 7.1 vCPU-minutes."]}}